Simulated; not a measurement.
{"subject": "A step of wet etching: the Si–O bond of Si(OSiH₃)(OH)₂–OH, attacked in water by HF₂⁻, with 3 further water molecules", "context": "The cluster is a free molecule that stands for one site of SiO₂, with no lattice to hold it. The etchant is met in buffered and dilute HF. Clusters and etchants are crossed systematically, so this needn't be a workable etch, and one step's rate isn't a film's etch rate.", "cluster_smiles": "O[Si:1](O)(O[SiH3])[OH:2]", "etchant_smiles": "[F-:3].F", "numbered_atoms": "1 is the centre, 2 leaves it, and 3 or an atom like it attacks. Protons on N, O, S and halogens are free to move, so the names are of the starting forms.", "total_charge": -1, "method": {"search": "A learned potential (OrbMol-v2), with a correction for the solvent that we fitted to DFT, searched at random for the complexes, intermediates and saddles, with protons passing directly or by way of the other molecules. It kept only paths on which the named etchant breaks the named bond, though a water may bind the centre too, and which leave the cluster's other bonds whole. So an attack by another of the molecules, on another bond or on a capping group may be faster. Most of that search ran on a quicker network that we taught to copy the potential, which then refined the lowest. All structures are closed shells, so no path by way of radicals, or of the solid's own electrons and holes, was searched.", "structures_and_vibrations": "B3LYP-D4 in PySCF, in a C-PCM continuum of water with SMD's radii (but at least 2 Å for metals), then converged the lowest candidates, followed each saddle downhill to both its ends by relaxations in short steps, and gave the vibrations, by differences of its forces. Its basis is def2-SVP on H to F, and def2-TZVP on heavier atoms without the main groups' f functions, with diffuse functions on N, chalcogens and halogens. Every structure, vibration and energy here is from DFT or beyond. ", "energies": "Final energies are single points by PySCF, in the def2-TZVPD basis with density fitting, in SMD's continuum of water at 25 °C, with SMD18's radii for Br and I and at least 2 Å for each metal. Elements past Kr have def2's scalar-relativistic core potentials, and there is no other relativity, no spin–orbit coupling and no counterpoise correction. The second continuum is C-PCM, with 1.2 times the van der Waals radii (1.32 Å for H, and at least 2.4 Å for metals) and no surface tensions. The values in a vacuum are on the same structures. There most ions with two or more negative charges don't bind their last electrons, which only the basis holds in. CCSD(T) is a composite estimate of its basis limit in a vacuum, with ωB97M-V's solvation energy added: Hartree–Fock in quadruple zeta, MP2's correlation extrapolated from triple and quadruple zeta (both by PySCF), and Psi4's DLPNO-CCSD(T) less its local MP2 in triple zeta, with its normal cut-offs, but for a tight one on pairs and looser ones on triples. The bases are jun-cc-pV(n+d)Z for H, B to F and Al to Cl, cc-pwCVnZ for the d block, and aug-cc-pwCVnZ less its highest diffuse shell for the heavier p block, with core potentials from Cu on. The d block's outer cores and the heavier p block's d shells are correlated, and other cores are frozen. On 14 small reactions of ours, the local approximation was 0.014 eV (0.6% of their mean size) from canonical CCSD(T) on average, and at most 0.04 eV (3%), and bound every complex a little too weakly.", "charges_and_bond_orders": "Charges, Wiberg's bond orders (both in intrinsic atomic orbitals) and frontier levels are ωB97M-V's in SMD. Atoms are numbered by their lines in that point's own structure, and angles are in degrees.", "free_energies": "A free energy adds to each method's energy the zero-point and thermal terms of a rigid rotor and harmonic oscillator, with Grimme's free-rotor entropy for soft modes, at 1 mol/L. Each state is the lowest arrangement that was found for it, with no symmetry number or entropy of conformers, so values are for one bond. Changes of conformer and of hydrogen bonds, the moves of protons away from an intermediate's centre or within the reactants' and products' complexes, and a metal's uptake of water are all taken to be fast.", "barriers_and_rates": "The barrier is the largest rise in free energy along the path, from the separate reactants, their complex, or any intermediate that is reached before that rise's top. B3LYP-D4, with estimated thermal terms, judges which minima off the path are so reached. But where such a minimum seemed deep enough to raise the barrier, and its way in lay within about 30 kJ/mol of that top, ωB97M-V at 25 °C settles it for all methods. Every method's barrier is along the path that is lowest by ωB97M-V, which needn't be its own lowest. Rates are Eyring's, with no tunnelling or recrossing. The continuum is that of pure water at 25 °C at every temperature, which is a rough stand-in for a hot or concentrated bath, and its own entropy is counted in the energy. Bringing molecules together costs a gas's entropy here, so a barrier from the separate reactants probably grows too fast with temperature, by roughly 15 kJ/mol in 100 K, and these rates give no reliable activation energy."}, "known_errors": "These calculations missed their check against measurements, in every method. On 31 measured rates of molecules in water, ωB97M-V's barriers are 13 kJ/mol (17%) off on average, which is over a hundredfold in rate. It orders 49 of 53 clearly different pairs of molecules' rates rightly, but its differences are about as far off as the measured ones are large. Against 19 etch rates of Si, Ge and their compounds, each taken as one site's barrier, it's 27 kJ/mol (30%) off, and orders only 16 of 21 clear pairs rightly, so it doesn't predict selectivities. Its 22 activation energies are 30 kJ/mol (51%) too low on average. No molecule tested an oxidation, fluoride's attack on Si, or any bond of Si or Ge but Si–O, and nothing tested HfO₂, ZrO₂, a low-k film or any III–V compound but AlN. For Si–O bonds, ωB97M-V's barriers are 13 kJ/mol (19%) too high on average for four methylsiloxanes with H₃O⁺ and OH⁻, but 30 (30%) too low against six etch rates of silica. In our own tests, three new searches in place of the one, with an earlier and less thorough way of following them up, moved 102 barriers by 4 kJ/mol (6%) on average, 13 of them by over 10, and by at most 26. Converging and vibrating the structures again in a triple-zeta basis on every atom moved 21 smaller cases' barriers by 1.2 kJ/mol (1.4%) on average, and by at most 4. The forces leave out the grid's response. Adding it, on a finer grid, moved 34 structures' free energies by 0.3 kJ/mol on average (0.4% of a typical barrier), and by at most 3.", "separate_reactants": {"about": "The zero of every level is the cluster alone at 1 mol/L, and the etchant together with its waters at 1 mol/L, each in the continuum. The etchant's waters are arranged as in a further search, for forms with fewer hydrogen bonds, whose softer vibrations lower the free energy. ", "cluster": {"centre": "Si2", "centre's_charge": 1.97, "centre's_neighbours": [{"atoms": "Si2–O4", "group": "OH, which leaves", "length_ang": 1.633, "bond_order": 0.75, "charge": -0.91, "hydrogen_bonds_accepted": 0}, {"atoms": "Si2–O1", "group": "OH", "length_ang": 1.633, "bond_order": 0.75, "charge": -0.91, "hydrogen_bonds_accepted": 0, "angle_from_the_leaving_atom": 102}, {"atoms": "Si2–O3", "group": "OH", "length_ang": 1.638, "bond_order": 0.75, "charge": -0.92, "hydrogen_bonds_accepted": 0, "angle_from_the_leaving_atom": 113}, {"atoms": "Si2–O5", "group": "O(Si)", "length_ang": 1.618, "bond_order": 0.72, "charge": -1.03, "hydrogen_bonds_accepted": 0, "angle_from_the_leaving_atom": 112}], "highest_filled_eV": -11.136, "lowest_empty_eV": 0.59}, "etchant_with_its_waters": {"molecules": "HF₂⁻ + 3 H₂O", "highest_filled_eV": -11.33, "imaginary_modes_counted_as_real_per_cm": ["52i"]}}, "mechanism": "associative: the centre takes a new group, and the bond breaks afterwards", "lowest_path_found": [{"point": "the reactants' complex", "molecules": "Si₂H₆O₄ + HF₂⁻ + 3 H₂O", "free_energy_at_25_C_kJ_per_mol": {"ωB97M-V": 12.5, "PBE0-D3(BJ)": 7.6, "r²SCAN-D4": -1.4, "LC-ωPBE-D3(BJ)": 19.6, "CCSD(T)": 20.0, "ωB97M-V in C-PCM": 7.2}, "energy_without_thermal_terms_by_ωB97M-V_kJ_per_mol": -68.3, "centre": "Si2", "centre's_charge": 1.93, "centre's_neighbours": [{"atoms": "Si2–O6", "group": "OH, which leaves", "length_ang": 1.638, "bond_order": 0.74, "charge": -0.92, "hydrogen_bonds_accepted": 1}, {"atoms": "Si2–O1", "group": "OH", "length_ang": 1.634, "bond_order": 0.76, "charge": -0.94, "hydrogen_bonds_accepted": 0, "angle_from_the_leaving_atom": 109}, {"atoms": "Si2–O3", "group": "OH", "length_ang": 1.635, "bond_order": 0.76, "charge": -0.94, "hydrogen_bonds_accepted": 0, "angle_from_the_leaving_atom": 111}, {"atoms": "Si2–O4", "group": "O(Si)", "length_ang": 1.625, "bond_order": 0.72, "charge": -1.02, "hydrogen_bonds_accepted": 0, "angle_from_the_leaving_atom": 111}], "imaginary_modes_counted_as_real_per_cm": ["10i"]}, {"point": "saddle 1", "what": "Between the two ends of its descents, Si2–F8 forms and H21 moves from O10 to F7.", "unstable_mode_per_cm": "172i", "that_mode_mostly_changes": ["Si2–F8"], "free_energy_at_25_C_kJ_per_mol": {"ωB97M-V": 55.9, "PBE0-D3(BJ)": 55.7, "r²SCAN-D4": 42.5, "LC-ωPBE-D3(BJ)": 62.5, "CCSD(T)": 68.5, "ωB97M-V in C-PCM": 52.2}, "energy_without_thermal_terms_by_ωB97M-V_kJ_per_mol": -24.7, "centre": "Si2", "centre's_charge": 1.9, "centre's_neighbours": [{"atoms": "Si2–O6", "group": "OH, which leaves", "length_ang": 1.653, "bond_order": 0.71, "charge": -0.91, "hydrogen_bonds_accepted": 1}, {"atoms": "Si2–O1", "group": "OH", "length_ang": 1.656, "bond_order": 0.73, "charge": -0.92, "hydrogen_bonds_accepted": 0, "angle_from_the_leaving_atom": 117}, {"atoms": "Si2–O3", "group": "OH", "length_ang": 1.654, "bond_order": 0.73, "charge": -0.92, "hydrogen_bonds_accepted": 0, "angle_from_the_leaving_atom": 117}, {"atoms": "Si2–O4", "group": "O(Si)", "length_ang": 1.673, "bond_order": 0.63, "charge": -1.04, "hydrogen_bonds_accepted": 0, "angle_from_the_leaving_atom": 99}, {"atoms": "Si2–F8", "group": "F", "length_ang": 2.195, "bond_order": 0.22, "charge": -0.69, "hydrogen_bonds_accepted": 1, "angle_from_the_leaving_atom": 85}], "other_changing_bonds": [{"atoms": "F7–H21", "length_ang": 1.147, "bond_order": 0.4}, {"atoms": "O10–H21", "length_ang": 1.203, "bond_order": 0.43}]}, {"point": "intermediate 1", "what": "an adduct", "molecules": "Si₂H₆O₄F⁻ + HF + 3 H₂O", "free_energy_at_25_C_kJ_per_mol": {"ωB97M-V": 38.0, "PBE0-D3(BJ)": 38.8, "r²SCAN-D4": 29.5, "LC-ωPBE-D3(BJ)": 44.4, "CCSD(T)": 42.4, "ωB97M-V in C-PCM": 33.2}, "energy_without_thermal_terms_by_ωB97M-V_kJ_per_mol": -50.6, "centre": "Si2", "centre's_charge": 1.9, "centre's_neighbours": [{"atoms": "Si2–O6", "group": "OH, which leaves", "length_ang": 1.692, "bond_order": 0.66, "charge": -0.89, "hydrogen_bonds_accepted": 1}, {"atoms": "Si2–O1", "group": "OH", "length_ang": 1.679, "bond_order": 0.69, "charge": -0.91, "hydrogen_bonds_accepted": 0, "angle_from_the_leaving_atom": 120}, {"atoms": "Si2–O3", "group": "OH", "length_ang": 1.685, "bond_order": 0.67, "charge": -0.89, "hydrogen_bonds_accepted": 1, "angle_from_the_leaving_atom": 118}, {"atoms": "Si2–O4", "group": "O(Si)", "length_ang": 1.747, "bond_order": 0.53, "charge": -1.01, "hydrogen_bonds_accepted": 1, "angle_from_the_leaving_atom": 91}, {"atoms": "Si2–F7", "group": "F", "length_ang": 1.759, "bond_order": 0.47, "charge": -0.67, "hydrogen_bonds_accepted": 0, "angle_from_the_leaving_atom": 89}]}, {"point": "saddle 2", "what": "Between the two ends of its descents, H17 moves from O10 to O6 and H21 moves from F8 to O10.", "unstable_mode_per_cm": "607i", "that_mode_mostly_changes": ["O6–H17", "O10–H17", "F8–H21"], "free_energy_at_25_C_kJ_per_mol": {"ωB97M-V": 49.4, "PBE0-D3(BJ)": 45.0, "r²SCAN-D4": 31.6, "LC-ωPBE-D3(BJ)": 52.0, "CCSD(T)": 60.2, "ωB97M-V in C-PCM": 44.2}, "energy_without_thermal_terms_by_ωB97M-V_kJ_per_mol": -32.3, "centre": "Si2", "centre's_charge": 1.91, "centre's_neighbours": [{"atoms": "Si2–O6", "group": "OH, which leaves", "length_ang": 1.772, "bond_order": 0.51, "charge": -0.82, "hydrogen_bonds_accepted": 1}, {"atoms": "Si2–O1", "group": "OH", "length_ang": 1.675, "bond_order": 0.71, "charge": -0.92, "hydrogen_bonds_accepted": 0, "angle_from_the_leaving_atom": 88}, {"atoms": "Si2–O3", "group": "OH", "length_ang": 1.686, "bond_order": 0.67, "charge": -0.89, "hydrogen_bonds_accepted": 1, "angle_from_the_leaving_atom": 91}, {"atoms": "Si2–O4", "group": "O(Si)", "length_ang": 1.671, "bond_order": 0.66, "charge": -1.03, "hydrogen_bonds_accepted": 0, "angle_from_the_leaving_atom": 91}, {"atoms": "Si2–F7", "group": "F", "length_ang": 1.753, "bond_order": 0.47, "charge": -0.65, "hydrogen_bonds_accepted": 0, "angle_from_the_leaving_atom": 178}], "other_changing_bonds": [{"atoms": "O6–H17", "length_ang": 1.27, "bond_order": 0.36}, {"atoms": "F8–H21", "length_ang": 1.261, "bond_order": 0.31}, {"atoms": "O10–H17", "length_ang": 1.154, "bond_order": 0.48}, {"atoms": "O10–H21", "length_ang": 1.11, "bond_order": 0.53}]}, {"point": "intermediate 2", "what": "an adduct", "molecules": "Si₂H₇O₄F + F⁻ + 3 H₂O", "free_energy_at_25_C_kJ_per_mol": {"ωB97M-V": 36.0, "PBE0-D3(BJ)": 36.6, "r²SCAN-D4": 25.4, "LC-ωPBE-D3(BJ)": 42.3, "CCSD(T)": 42.9, "ωB97M-V in C-PCM": 28.8}, "energy_without_thermal_terms_by_ωB97M-V_kJ_per_mol": -52.2, "centre": "Si2", "centre's_charge": 1.92, "centre's_neighbours": [{"atoms": "Si2–O6", "group": "OH₂, which leaves", "length_ang": 1.815, "bond_order": 0.46, "charge": -0.76, "hydrogen_bonds_accepted": 0}, {"atoms": "Si2–O1", "group": "OH", "length_ang": 1.68, "bond_order": 0.68, "charge": -0.89, "hydrogen_bonds_accepted": 1, "angle_from_the_leaving_atom": 90}, {"atoms": "Si2–O3", "group": "OH", "length_ang": 1.669, "bond_order": 0.71, "charge": -0.92, "hydrogen_bonds_accepted": 0, "angle_from_the_leaving_atom": 87}, {"atoms": "Si2–O4", "group": "O(Si)", "length_ang": 1.661, "bond_order": 0.67, "charge": -1.03, "hydrogen_bonds_accepted": 0, "angle_from_the_leaving_atom": 88}, {"atoms": "Si2–F8", "group": "F", "length_ang": 1.733, "bond_order": 0.48, "charge": -0.64, "hydrogen_bonds_accepted": 0, "angle_from_the_leaving_atom": 179}]}, {"point": "saddle 3", "what": "Between the two ends of its descents, Si2–O6 breaks.", "unstable_mode_per_cm": "142i", "that_mode_mostly_changes": ["Si2–O6"], "free_energy_at_25_C_kJ_per_mol": {"ωB97M-V": 38.7, "PBE0-D3(BJ)": 41.0, "r²SCAN-D4": 30.6, "LC-ωPBE-D3(BJ)": 48.4, "CCSD(T)": 45.5, "ωB97M-V in C-PCM": 33.3}, "energy_without_thermal_terms_by_ωB97M-V_kJ_per_mol": -46.7, "centre": "Si2", "centre's_charge": 1.94, "centre's_neighbours": [{"atoms": "Si2–O6", "group": "OH₂, which leaves", "length_ang": 2.254, "bond_order": 0.23, "charge": -0.76, "hydrogen_bonds_accepted": 0}, {"atoms": "Si2–O1", "group": "OH", "length_ang": 1.649, "bond_order": 0.74, "charge": -0.92, "hydrogen_bonds_accepted": 0, "angle_from_the_leaving_atom": 81}, {"atoms": "Si2–O3", "group": "OH", "length_ang": 1.622, "bond_order": 0.8, "charge": -0.94, "hydrogen_bonds_accepted": 0, "angle_from_the_leaving_atom": 89}, {"atoms": "Si2–O4", "group": "O(Si)", "length_ang": 1.639, "bond_order": 0.69, "charge": -1.03, "hydrogen_bonds_accepted": 0, "angle_from_the_leaving_atom": 81}, {"atoms": "Si2–F7", "group": "F", "length_ang": 1.659, "bond_order": 0.54, "charge": -0.63, "hydrogen_bonds_accepted": 0, "angle_from_the_leaving_atom": 174}]}, {"point": "the products' complex", "molecules": "Si₂H₅O₃F + F⁻ + 4 H₂O", "free_energy_at_25_C_kJ_per_mol": {"ωB97M-V": 10.6, "PBE0-D3(BJ)": 3.5, "r²SCAN-D4": -2.4, "LC-ωPBE-D3(BJ)": 15.9, "CCSD(T)": 13.5, "ωB97M-V in C-PCM": 3.9}, "energy_without_thermal_terms_by_ωB97M-V_kJ_per_mol": -72.0, "centre": "Si2", "centre's_charge": 1.99, "centre's_neighbours": [{"atoms": "Si2–O6", "group": "OH₂, which leaves", "length_ang": 4.394, "bond_order": 0, "charge": -0.8, "hydrogen_bonds_accepted": 1}, {"atoms": "Si2–O1", "group": "OH", "length_ang": 1.612, "bond_order": 0.81, "charge": -0.96, "hydrogen_bonds_accepted": 0}, {"atoms": "Si2–O3", "group": "OH", "length_ang": 1.615, "bond_order": 0.8, "charge": -0.95, "hydrogen_bonds_accepted": 0}, {"atoms": "Si2–O4", "group": "O(Si)", "length_ang": 1.623, "bond_order": 0.71, "charge": -1.03, "hydrogen_bonds_accepted": 0}, {"atoms": "Si2–F7", "group": "F", "length_ang": 1.614, "bond_order": 0.61, "charge": -0.59, "hydrogen_bonds_accepted": 0}]}], "barrier": {"at_25_C_kJ_per_mol": {"ωB97M-V": 55.9, "PBE0-D3(BJ)": 55.7, "r²SCAN-D4": 43.9, "LC-ωPBE-D3(BJ)": 62.5, "CCSD(T)": 68.5, "ωB97M-V in C-PCM": 52.2}, "range_over_the_methods_kJ_per_mol": 24.6, "that_range_as_percent_of_ωB97M-V's_barrier": 44, "by_ωB97M-V_it_runs": "from the separate reactants to saddle 1", "its_parts_by_ωB97M-V_kJ_per_mol": {"energy_in_a_vacuum": -88.8, "the_continuum": 64.1, "zero_point_energy": 13.1, "thermal_enthalpy": -9.5, "minus_T_times_entropy": 77.0}, "the_same_rise_by_the_structures'_B3LYP-D4_kJ_per_mol": 60.1}, "rates": [{"celsius": 25, "barrier_by_ωB97M-V_kJ_per_mol": 55.9, "log10_of_the_rate_per_second_with_1_mol_per_L_of_etchant": {"ωB97M-V": 3.0, "PBE0-D3(BJ)": 3.0, "r²SCAN-D4": 5.1, "LC-ωPBE-D3(BJ)": 1.8, "CCSD(T)": 0.8, "ωB97M-V in C-PCM": 3.7}, "log10_of_the_dilute_rate_constant_from_the_separate_reactants_by_ωB97M-V_L_per_mol_s": 3.0}, {"celsius": 80, "barrier_by_ωB97M-V_kJ_per_mol": 69.3, "log10_of_the_rate_per_second_with_1_mol_per_L_of_etchant": {"ωB97M-V": 2.6, "PBE0-D3(BJ)": 2.6, "r²SCAN-D4": 4.6, "LC-ωPBE-D3(BJ)": 1.6, "CCSD(T)": 0.8, "ωB97M-V in C-PCM": 3.2}}], "net_reaction": {"about": "That bond's reaction with the neutral reagent, between separate molecules in the continuum with no explicit water, each at 1 mol/L but for water, which is pure. Against eight measured equilibria, ωB97M-V's net reactions are 28 kJ/mol (109%) too favourable for the four in which HF replaces a borate's OH, and 6 (47%) off on average for the rest. Against the NBS tables (Wagman et al., J. Phys. Chem. Ref. Data 11, Suppl. 2, 1982), ωB97M-V in SMD hydrates a lone HF 14 kJ/mol (43%) too weakly, and a water 4 kJ/mol (16%) too strongly, which by itself makes the side with HF too high.", "smiles": "F + O[Si](O)(O)O[SiH3] >> O + O[Si](O)(F)O[SiH3]", "free_energy_at_25_C_kJ_per_mol": {"ωB97M-V": -33.0, "PBE0-D3(BJ)": -31.6, "r²SCAN-D4": -34.9, "LC-ωPBE-D3(BJ)": -31.8, "CCSD(T)": -34.0, "ωB97M-V in C-PCM": -30.7}, "energy_without_thermal_terms_by_ωB97M-V_kJ_per_mol": -41.0}, "other_saddles_or_held_points": {"about": "These are the structures' own B3LYP-D4 energies, with no thermal terms, above the reactants' complex. None is on the paths above.", "list": [{"between": ["the reactants' complex", "intermediate 2"], "is_a_saddle": true, "energy_kJ_per_mol": 65.5, "changing_bonds_ang": ["Si–F 2.30", "O–H 1.37", "F–H 1.03"]}]}, "starts_in_the_search": 8857, "series": ["Si–OH, with OH or OSiH₃ on the centre, in which what changes is the number of OSiH₃ groups on the centre", "Si(OSiH₃)(OH)₂–OH with each etchant"], "structures_ang": {"the separate cluster": ["O -1.291 1.929 0.038", "Si -0.788 0.436 0.470", "O 0.247 0.451 1.739", "O -2.203 -0.311 0.795", "O 0.019 -0.307 -0.720", "Si 1.414 -0.958 -1.309", "H -0.630 2.605 -0.171", "H -0.037 0.858 2.571", "H -2.192 -1.245 1.052", "H 2.207 0.100 -1.977", "H 2.203 -1.549 -0.201", "H 1.050 -2.008 -2.287"], "the reactants' complex": ["O -1.138 -0.810 1.434", "Si 0.019 0.291 1.086", "O -0.552 1.591 0.276", "O 0.593 0.841 2.503", "Si 0.477 0.777 4.144", "O 1.204 -0.446 0.229", "F -1.662 0.905 -2.049", "F 0.081 0.151 -3.324", "O 2.264 0.833 -1.864", "O 0.303 -2.220 -1.837", "O -2.268 -1.579 -0.920", "H -1.631 -1.167 0.648", "H -0.972 1.415 -0.601", "H 0.812 -0.585 4.625", "H 1.438 1.754 4.703", "H -0.899 1.125 4.574", "H 1.664 0.086 -0.479", "H -0.786 0.533 -2.715", "H 1.510 0.668 -2.475", "H 2.311 1.797 -1.774", "H 0.278 -1.500 -2.500", "H 0.679 -1.776 -1.049", "H -2.278 -0.700 -1.353", "H -1.448 -1.987 -1.283"], "saddle 1": ["O -0.017 -0.322 -2.402", "Si -0.952 -0.590 -1.061", "O -2.562 -0.210 -1.105", "O -1.084 -2.248 -1.239", "Si -0.869 -3.560 -0.288", "O -0.198 -0.538 0.409", "F 1.039 3.351 1.851", "F -0.819 1.600 -0.973", "O 2.502 0.037 0.223", "O 1.425 2.462 -0.288", "O -0.702 1.356 2.279", "H 0.149 0.623 -2.538", "H -2.695 0.749 -1.056", "H -1.691 -3.482 0.948", "H -1.284 -4.758 -1.059", "H 0.556 -3.720 0.105", "H -0.381 0.219 1.024", "H 0.504 2.140 -0.595", "H 2.901 -0.413 -0.538", "H 1.587 -0.329 0.288", "H 1.254 2.938 0.803", "H 1.944 1.623 -0.152", "H -0.539 0.958 3.147", "H -0.070 2.113 2.218"], "intermediate 1": ["O -1.044 2.681 -0.245", "Si -1.236 1.028 -0.021", "O -0.862 0.300 1.452", "O 0.394 0.743 -0.583", "Si 1.614 1.775 -0.949", "O -1.858 0.060 -1.261", "F -2.876 1.305 0.550", "F 2.223 -2.450 1.350", "O 1.191 -1.816 -0.703", "O 1.632 0.008 2.593", "O -1.314 -2.638 -1.289", "H -1.821 3.203 -0.001", "H -1.604 0.281 2.074", "H 2.809 0.940 -1.235", "H 1.947 2.689 0.172", "H 1.322 2.589 -2.157", "H -1.566 -1.682 -1.281", "H -1.800 -3.032 -0.548", "H 0.918 -0.858 -0.639", "H 1.753 -2.191 0.448", "H 1.919 -0.854 2.236", "H 0.750 0.150 2.177", "H -2.826 0.056 -1.261", "H 0.334 -2.287 -0.878"], "saddle 2": ["O -1.871 0.558 -1.749", "Si -0.302 0.394 -1.187", "O 0.340 -1.127 -0.844", "O 0.683 1.721 -0.939", "Si 1.815 2.489 -1.850", "O -0.946 0.528 0.458", "F 0.276 0.253 -2.836", "F -1.414 -2.740 2.493", "O 1.010 -2.083 1.658", "O -2.578 -1.052 1.301", "O 0.942 0.517 2.456", "H -1.937 0.496 -2.712", "H 0.809 -1.526 -1.591", "H 2.915 1.577 -2.250", "H 1.224 3.101 -3.067", "H 2.384 3.571 -1.009", "H -1.804 -0.308 0.879", "H 0.134 -2.386 2.009", "H 0.807 -1.798 0.737", "H 1.086 -0.446 2.256", "H -2.050 -1.859 1.852", "H -3.041 -1.459 0.552", "H -0.258 0.627 1.161", "H 1.776 0.951 2.221"], "intermediate 2": ["O 0.882 -0.959 -0.428", "Si -0.205 -0.101 -1.378", "O -1.605 -0.826 -1.927", "O 0.095 1.511 -1.643", "Si 0.936 2.367 -2.768", "O -1.129 0.368 0.113", "F -0.089 1.748 1.757", "F 0.648 -0.553 -2.817", "O 0.470 -2.063 2.077", "O -2.159 -1.624 1.569", "O 0.854 0.207 3.612", "H 1.587 -1.388 -0.935", "H -1.500 -1.265 -2.783", "H 0.362 2.192 -4.125", "H 2.367 1.975 -2.791", "H 0.838 3.797 -2.387", "H -1.582 -0.376 0.602", "H 0.657 -1.306 2.684", "H 0.679 -1.704 1.184", "H -0.645 0.999 0.848", "H -2.524 -2.353 1.044", "H -1.249 -1.922 1.836", "H 1.789 0.429 3.738", "H 0.523 0.845 2.917"], "saddle 3": ["O 1.555 2.369 -1.318", "Si 0.321 1.278 -1.406", "O -1.087 1.559 -0.652", "O 0.705 -0.275 -1.763", "Si 0.533 -1.391 -2.956", "O 1.193 0.648 0.575", "F -0.169 1.760 -2.916", "F -1.959 0.908 1.656", "O 0.712 -1.980 1.126", "O -1.958 -1.653 1.446", "O 0.126 1.888 2.774", "H 2.110 2.279 -0.531", "H -1.333 1.269 0.275", "H 1.392 -1.051 -4.117", "H 0.949 -2.701 -2.403", "H -0.880 -1.471 -3.402", "H 0.329 1.419 3.596", "H -1.997 -0.658 1.569", "H 0.859 -2.542 0.351", "H 1.039 -0.315 0.751", "H -2.310 -2.029 2.266", "H -0.275 -1.945 1.238", "H 0.889 1.122 1.389", "H -0.744 1.510 2.454"], "the products' complex": ["O -1.107 0.649 -2.106", "Si 0.189 -0.304 -2.220", "O -0.036 -1.862 -1.859", "O 1.461 0.288 -1.405", "Si 2.371 1.599 -0.994", "O 1.236 -0.888 2.007", "F 0.573 -0.299 -3.787", "F -2.040 1.153 0.147", "O -0.539 -2.481 0.632", "O -2.917 -1.153 0.948", "O -0.011 1.507 1.720", "H -1.498 0.866 -1.188", "H -0.225 -2.123 -0.902", "H 3.408 1.810 -2.033", "H 1.521 2.808 -0.896", "H 3.021 1.321 0.305", "H -0.364 1.825 2.563", "H -2.623 -0.239 0.672", "H 0.116 -1.948 1.149", "H 0.813 0.005 1.907", "H -3.211 -1.061 1.866", "H -1.411 -2.046 0.807", "H 2.081 -0.820 1.538", "H -0.808 1.393 1.128"]}, "run_times": ["search by a learned potential (OrbMol-v2) plus a model of solvation (24 atoms): 887 s on 32 vCPUs (AMD EPYC).", "convergence of saddles, with the descents to their ends, by B3LYP-D4 in C-PCM water, in PySCF, 4 runs (24 atoms): 339 to 800 s each on 8 vCPUs (AMD EPYC, Intel Xeon).", "relaxation of the lowest candidates by B3LYP-D4 in C-PCM water, in PySCF, 5 runs (24 atoms): 48 to 446 s each on 8 vCPUs (AMD EPYC, Intel Xeon).", "vibrations by B3LYP-D4 in C-PCM water, in PySCF, 7 runs (24 atoms): 538 to 1,168 s each on 16 vCPUs (AMD EPYC, Intel Xeon).", "search by a learned potential (OrbMol-v2) plus a model of solvation, 3 runs (11 to 12 atoms): 74 to 333 s each on 16 vCPUs (AMD EPYC).", "relaxation of the lowest candidates by B3LYP-D4 in C-PCM water, in PySCF, 5 runs (2 to 12 atoms): 12 to 236 s each on 4 vCPUs (AMD EPYC).", "vibrations by B3LYP-D4 in C-PCM water, in PySCF, 5 runs (2 to 12 atoms): 7 to 245 s each on 4 vCPUs (AMD EPYC).", "search by a learned potential (OrbMol-v2) plus a model of solvation, 2 runs (2 to 3 atoms): 10 to 11 s each on 4 vCPUs (AMD EPYC).", "def2-TZVPD single points in PySCF, in four functionals in SMD water, and in ωB97M-V also in C-PCM and a vacuum, 12 runs (2 to 24 atoms): 11 to 838 s each on 4 vCPUs (AMD EPYC, Intel Xeon)."]}